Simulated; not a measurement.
{"formula": "ZnSiAsP", "space_group": "I2_12_12_1", "property": "lattice thermal conductivity", "of": {"temperature_K": 600}, "method": {"name": "the phonons' Boltzmann equation with three-phonon, four-phonon and isotope scattering, and wave-like tunnelling between branches, on forces from r²SCAN", "program": "The DFT code, phono3py 4.13 and FourPhonon 1.3, with our own scripts for the force constants", "known_error": "In our test of r²SCAN near 300 K on 44 crystals that are bonded in three dimensions, it lay typically 13% above single crystals' measured values and 50% above polycrystals', and one in ten was off by a factor of 2."}, "notes": ["As and P are ordered here on sites with like surroundings, over which a real sample may mix them at random. The conductivity is the ordered model's. Scattering by disorder is left out, so the disordered alloy's may be several times lower, above all where it mixes unlike masses.", "The conductivity is a mean over directions, for the perfect lattice as it is at 0 K, whether or not that survives to this temperature.", "The force constants were fitted to the forces in 178 randomly displaced supercells, with Born charges found by perturbation theory with r²SCAN.", "The strongest bonds set the cubic forces' share, which says little of a loosely held atom.", "The carriers' medians are weighted by the heat that each mode carries, and that of the free path needn't be the product of the other two. These medians follow whichever modes still carry the heat, so more scattering can raise them.", "Branches are counted from the lowest at each wavevector.", "The phonons' mesh has 1,210 wavevectors, and a listed mode's share of the heat is that of all its equivalent wavevectors together. The modes nearest Γ also stand for the longer waves that the mesh misses, so their shares, and those of the lowest frequencies, depend on the mesh.", "Tunnelling between branches is in the conductivity, and is left out of the shares of the heat and of the medians.", "The grains' walls are taken to scatter every phonon. The values by axis within one grain have the bulk crystal's tunnelling.", "Wavevectors q are in the reciprocal axes of the conventional cell.", "The remaining notes are on the crystal's structure and ground state.", "The gap in r²SCAN is typically 20 to 30% too narrow, by our tests."], "structure": {"cell": {"a": 5.471, "b": 5.509, "c": 10.694}, "sites": [["Zn", "4c", 0, 0.25, 0.1175], ["Si", "4c", 0, 0.25, 0.6213], ["As", "4a", 0.26, 0, 0.25], ["P", "4b", 0.25, 0.5197, 0]], "relaxed_in": "r²SCAN", "starting_structure": "a calculated one from the Materials Project"}, "values": {"conductivity_W_per_m_K": 8.9, "conductivity_by_axis_W_per_m_K": {"a": 9.3, "b": 9.0, "c": 8.6}, "isotopically_pure_conductivity_W_per_m_K": 9.1, "conductivity_in_100_nm_grains_W_per_m_K": 4.0, "conductivity_by_axis_within_one_100_nm_grain_W_per_m_K": {"a": 4.3, "b": 4.3, "c": 3.6}, "frequency_below_which_heat_is_carried_in_100_nm_grains_cm-1": {"50%": 66, "90%": 144}, "percent_of_heat_by_the_lowest_three_branches_in_100_nm_grains": 78, "lattice_thermal_diffusivity_mm2_per_s": 4.5, "isochoric_heat_capacity_MJ_per_m3_K": 1.98, "heat_carriers": {"median_free_path_nm": 130, "median_speed_km_per_s": 3.1, "median_lifetime_ps": 35, "percent_of_heat_capacity_that_carries_half_the_heat": 0.46}, "frequency_below_which_heat_is_carried_cm-1": {"50%": 49, "90%": 94}, "percent_of_heat_by_frequency_cm-1": {"0 to 40": 37, "40 to 60": 26, "60 to 80": 23, "80 to 100": 5, "100 to 120": 3, "120 to 140": 2, "over 140": 5}, "percent_of_heat_by_branch": {"1": 38, "2": 29, "3": 23, "4": 1, "5": 2, "6": 1, "7 to 24": 6}, "modes_that_carry_the_most_heat": [{"branch": 1, "at": "q = (1/11, 1/11, 0)", "equivalent_wavevectors": 4, "frequency_cm-1": 24, "speed_km_per_s": 2.9, "lifetime_ps": 280, "percent_of_heat": 3.5}, {"branch": 3, "at": "q = (0, 0, 1/5)", "equivalent_wavevectors": 2, "frequency_cm-1": 34, "speed_km_per_s": 5.4, "lifetime_ps": 99, "percent_of_heat": 2.9}, {"branch": 3, "at": "q = (1/11, 0, 0)", "equivalent_wavevectors": 2, "frequency_cm-1": 32, "speed_km_per_s": 5.7, "lifetime_ps": 100, "percent_of_heat": 2.9}, {"branch": 1, "at": "q = (1/11, 0, 1/5)", "equivalent_wavevectors": 4, "frequency_cm-1": 24, "speed_km_per_s": 2.8, "lifetime_ps": 220, "percent_of_heat": 2.8}, {"branch": 1, "at": "q = (0, 1/11, 1/5)", "equivalent_wavevectors": 4, "frequency_cm-1": 24, "speed_km_per_s": 2.8, "lifetime_ps": 220, "percent_of_heat": 2.6}, {"branch": 2, "at": "q = (1/11, 1/11, 1/5)", "equivalent_wavevectors": 8, "frequency_cm-1": 33, "speed_km_per_s": 3.0, "lifetime_ps": 94, "percent_of_heat": 2.4}, {"branch": 3, "at": "q = (1/11, 1/11, 1/5)", "equivalent_wavevectors": 8, "frequency_cm-1": 63, "speed_km_per_s": 5.8, "lifetime_ps": 25, "percent_of_heat": 2.3}, {"branch": 3, "at": "q = (0, 1/11, 0)", "equivalent_wavevectors": 2, "frequency_cm-1": 32, "speed_km_per_s": 5.7, "lifetime_ps": 83, "percent_of_heat": 2.2}], "heat_capacity_weighted_anharmonic_linewidth_percent_of_frequency": 1.6, "cubic_forces_at_classical_thermal_displacements_percent_of_harmonic": 22, "four_phonon_percent_of_heat_carrying_phonons_scattering": 12, "tunnelling_percent_of_conductivity": 2}, "ground_state": {"method": "r²SCAN", "program": "dft", "energy_above_hull_meV_per_atom": 8, "magnetic_order": "none"}, "notes_on_the_results": {"notes": ["The conductivity would be 15% higher without four-phonon scattering, and 1% lower in the relaxation-time approximation.", "Our own correction for the longest sound waves, which phono3py's mesh samples poorly, gives 15% of the conductivity.", "Tunnelling isn't calculated again for the mean values without four-phonon scattering, with one isotope of each element and in grains, but is held at 0.14 W/(m K).", "By the fitted force constants, the lowest optical mode at Γ is 93 cm⁻¹, with 61% of its kinetic energy on Zn, 22% on As and 12% on P; and the lowest mode of the waves that double the cell, at q = (1/2, 1/2, 0), is 73 cm⁻¹, with 50% of its kinetic energy on As and 42% on Zn.", "A separate calculation of its harmonic spectrum, by frozen waves, found no imaginary mode at its own wavevectors."]}, "run_times": {"this_property": ["Drawing of randomly displaced supercells: 1 s on 4 vCPUs (AMD EPYC).", "r²SCAN single point, 78 runs: from 8 s (40 atoms, 9 k-points) to 25 s (40 atoms, 24 k-points) on 16 vCPUs (AMD EPYC), summing to 15 min.", "r²SCAN single point, 104 runs: from 13 s (24 atoms, 12 k-points) to 54 s (32 atoms, 12 k-points) on 4 vCPUs (AMD EPYC), summing to 44 min.", "r²SCAN DFPT permittivity and Born charges with their ground state (8 atoms, 128 k-points, 432-point k-mesh for the density and further k-points of its own for the field's response): 26 s on 16 vCPUs (AMD EPYC).", "phono3py and FourPhonon, phonon Boltzmann transport with three-phonon scattering and randomly sampled four-phonon processes, after a fit of force constants to given forces (8 atoms, 1,210 three-phonon q-points): 3.2 min on 16 vCPUs (AMD EPYC).", "Together these used 8.0 vCPU-hours."]}}